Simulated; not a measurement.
{"material": "amorphous Si₈₁Li₁₂B₇ oxide", "nominal_atomic_percent": {"B": 2.51, "Li": 4.31, "O": 64.09, "Si": 29.08}, "how_its_cells_were_made": "The learned potential PET-MAD-S 1.6 cooled 6 melts of about 100 atoms (starting temperature 4300 to 4500 K) at 120 K/ps, with its pressure corrected to DFT's, to 45% of their starting temperature, and then to 300 K in a few ps. VASP, in r²SCAN+rVV10 without spin, then relaxed each glass's atoms and volume at 0 K. Springs kept the hot anions from pairing. So fast a quench leaves more disorder than a real glass has, and the composition may really crystallise or unmix.", "cell": "Number 4 of 6. One cell's values scatter about the glass's.", "atoms_in_the_cell": {"B": 3, "Li": 5, "O": 65, "Si": 29}, "structure": {"method": "A learned potential's quench, last relaxed in r²SCAN+rVV10 by our DFT code.", "cubic_cell_side_angstrom": 11.388, "positions_angstrom": {"B": [[0.29, 9.43, 2.66], [3.64, 6.85, 11.34], [0.86, 10.57, 8.09]], "Li": [[10.05, 5.36, 3.78], [4.21, 1.76, 0.89], [2.96, 2.62, 7.89], [2.39, 10.47, 1.92], [7.67, 6.79, 5.39]], "O": [[5.82, 0.79, 11.24], [5.69, 7.86, 5.56], [0.79, 0.43, 8.64], [9.11, 3.06, 5.69], [4.71, 10.13, 6.41], [9.45, 0.68, 6.8], [0.56, 5.36, 9.75], [7.23, 4.78, 6.48], [1.84, 8.5, 5.93], [0.02, 4.56, 3.02], [10.88, 8.38, 3.16], [5.77, 9.54, 0.47], [9.93, 10.2, 5.11], [9.82, 1.77, 9.21], [11.32, 2.4, 7.09], [3.83, 7.97, 7.56], [7.77, 2.53, 10.77], [11.2, 10.06, 7.39], [10.26, 6.96, 8.49], [1.43, 7.22, 8.2], [10.14, 3.74, 10.8], [7.79, 6.54, 8.14], [8.87, 6.85, 3.99], [5.56, 2.08, 2.54], [4.3, 1.18, 7.07], [8.43, 3.94, 8.65], [6.72, 11.38, 7.4], [3.78, 9.1, 4.21], [2.63, 4.93, 2.41], [2.46, 7.45, 11.01], [8.33, 9.25, 2.91], [5.82, 8.15, 2.89], [7.07, 3.62, 4.12], [6.85, 7.16, 0.66], [4.2, 5.81, 10.68], [7.93, 10.95, 0.92], [0.84, 2.79, 9.57], [5.95, 4.87, 8.95], [4.27, 7.43, 1.03], [5.16, 3.31, 10.94], [2.49, 11.03, 5.53], [1.45, 9.71, 3.51], [4.71, 0.71, 4.58], [8.71, 0.42, 3.37], [0.8, 6.48, 1.36], [9.34, 7.4, 1.39], [6.6, 2.28, 6.32], [7.22, 10.56, 9.79], [10.96, 10.72, 2.64], [8.73, 5.95, 10.56], [8.51, 8.26, 10.23], [6.28, 10.94, 2.94], [10.83, 1.25, 4.66], [6.27, 8.84, 8.01], [3.49, 3.87, 8.93], [5.35, 4.78, 2.35], [8.66, 9.69, 7.56], [4.33, 3.82, 4.25], [6.02, 2.0, 8.89], [1.11, 3.99, 0.58], [3.81, 0.27, 2.04], [1.99, 9.82, 8.23], [0.09, 7.85, 10.54], [0.95, 9.15, 1.31], [4.06, 6.49, 4.02]], "Si": [[10.18, 11.32, 3.91], [5.02, 0.57, 3.0], [8.86, 6.98, 9.26], [5.7, 8.1, 1.27], [9.35, 7.95, 2.95], [9.79, 10.48, 6.7], [10.2, 1.89, 6.01], [0.34, 3.99, 10.57], [7.29, 4.99, 8.12], [4.83, 7.89, 4.13], [6.22, 2.18, 10.47], [5.92, 1.37, 7.44], [11.34, 1.82, 8.63], [0.3, 6.85, 9.27], [5.13, 8.67, 6.9], [4.01, 0.07, 5.87], [1.05, 4.97, 1.93], [9.02, 3.04, 9.88], [4.59, 4.49, 9.83], [2.26, 8.38, 7.49], [7.53, 3.4, 5.65], [3.96, 5.09, 3.23], [8.36, 7.22, 0.15], [7.25, 10.11, 8.25], [2.31, 9.55, 4.8], [7.83, 10.73, 2.54], [5.67, 3.49, 3.32], [6.69, 10.76, 11.3], [1.07, 7.77, 0.46]]}}, "density": {"method": "The volume that VASP's r²SCAN+rVV10 gave after the learned potential's quench.", "known_error": "It was 4% from the measured density (root mean square) in 45 oxide glasses and dense films.", "g_per_cm3": 2.16}, "thermal_conductivity": {"method": "Calculated by the harmonic theory of Allen and Feldman, in r²SCAN+rVV10 without spin, by our plane-wave PAW DFT code. That relaxed the cell's atoms again at its volume, to 0.003 eV/Å, and found its force constants by perturbation theory, at 500 eV and Γ. They were interpolated to 4×4×4 wavevectors, with the long-ranged forces of the Born charges. A mode's diffusivity sums its couplings to the others by the heat flux, and we gave that sum's delta function a Gaussian's standard deviation of 1.5 meV, which is four spacings of the lower half of the modes. The modes have Bose–Einstein statistics, and the structure is frozen at every temperature. Anharmonicity, the long free paths of sound waves, any electrons' heat and a film's interfaces are left out.", "known_error": "It usually reads low, and it failed its check on films. For about 55 bulk oxide glasses at room temperature, it gave a median 0.8 of the measured value, and 0.65 to 1.1 for eight in ten. About a quarter of those were measured as diffusivities, which we multiplied by our own heat capacities. For 19 oxide and nitride films the median was 0.8 too, but that range was 0.5 to 1.6, and it predicted the changes between one laboratory's films no better than assuming none. In–Zn and In–Ga–Zn oxides read 0.45 to 0.75, and no oxide of Hf or Zr could be checked. Other temperatures are nearly unchecked, and the cold values can be much lower still, as Si₃N₄'s was at 100 K.", "at_300_k_w_per_m_k": 0.832, "along_x_y_and_z_at_300_k_w_per_m_k": [0.824, 0.81, 0.861], "by_temperature_w_per_m_k": {"100 K": 0.419, "150 K": 0.578, "200 K": 0.69, "250 K": 0.771, "300 K": 0.832, "400 K": 0.916, "500 K": 0.969, "600 K": 1.0}}, "dielectric_response": {"method": "Perturbation theory in r²SCAN+rVV10 by our DFT code, on a shifted 2×2×2 mesh, with the ions' part from the harmonic modes at Γ. One soft mode can dominate that part in a cell.", "known_error": "These weren't themselves checked against measurements. In 356 oxide cells both constants were a median 2% above those of a method in VASP, whose static constant erred by about 25% against measured oxides. That one was 1.6 to 1.8 times too high for five of nine films with much La or Zr, and only 0.4 to 0.6 of the four highest measured constants, those of Nb₂O₅, SrTa₂O₆, LaLuO₃ and a bismuth borate.", "electronic_dielectric_constant": 2.15, "static_dielectric_constant": 4.81, "mean_born_charges_e": {"B": 2.38, "Li": 1.08, "O": -1.58, "Si": 3.12}}, "run_times": ["r²SCAN+rVV10 relaxation, perturbation theory with a field and Allen–Feldman sums in our DFT code (102 atoms): 568 s on 16 vCPUs (AMD EPYC)."]}